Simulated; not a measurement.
{"film": "amorphous In–Ga–Zn oxide (In:Ga:Zn = 4:2:3)", "defect": "none", "method": "Plane-wave PAW DFT in VASP 6.6.1, with the potentials In_d, Ga_d_GW, Zn, O and H, at 450 eV, in a periodic amorphous cell of about 72 metal atoms, made self-consistent at the one k-point (¼, ¼, ¼). Each run begins with a rough one in PBEsol, which in a charged cell gives a BRMIX warning, as it starts from neutral atoms. Every run is a single point at a structure that r²SCAN relaxed in our DFT code, in a cell that a learned potential had quenched. The O K edge is the absorption of X-rays by one O's 1s electron, in the dipole approximation, as the mean of three polarisations. The cell is made self-consistent, without spin, with a whole 1s electron or half of one taken from that O and from the cell, in the meta-GGA r²SCAN or LAK. With that density held, the empty levels are found at four special k-points. A line's energy is its level, plus the cost in total energy of the whole hole in the same functional, plus one constant for each method, which puts crystalline ZnO's highest peak at 537.6 eV, the median of seven published spectra, which span 1.1 eV. Lines are Gaussians, 1 eV wide at half height, and there are no vibrations or excitations of a second electron. Everything is for 528 to 548 eV. The edge is where the cross-section first reaches 0.25 Mb, the mean energy is weighted by it, and a peak is a maximum that stands out by 3% of the highest. An initial-state shift is the depth of r²SCAN's 1s level with no hole, less the mean in the perfect cell. The O were drawn at random. In, Ga and Zn count as bonded to O within 2.65, 2.35 and 2.5 Å, and to H within 2.45, 2.2 and 2.25, and H to O within 1.3.", "film's_making": "The film is modelled by 6 cubic, periodic and stoichiometric cells of 168 atoms, with no surface and no hydrogen of their own. A learned potential cooled each from a melt, at 10 K/ps from 1,900 to 700 K, at no pressure. 2 more of this film's cells were dropped for beginning to crystallise. r²SCAN relaxed the cells to zero pressure, though a cube keeps a shear stress of about 1 GPa, and aged them: it put a vacancy (neutral, and +2) or a proton at each O, or a hydride beside each metal atom, relaxed, undid that and relaxed again, and kept any form that was over 0.04 eV lower with no O–O or metal–metal bond. A wider search can still find lower ones. A sputtered or ALD film isn't made so, and its structure may differ.", "known_errors": "At three sites in r²SCAN with a whole hole, a 3×3×3 mesh in place of the four k-points changed the cross-section by 1% on average, and moved the edge and peaks by at most 0.1 eV, though a faint peak can come or go. No larger cell was tried, and no second code has repeated a spectrum.", "lab_check": "Six measured peaks of crystalline β-Ga₂O₃, In₂O₃ and Mg(OH)₂ were compared with our nearest ones. On the scale that we had fixed beforehand, from the highest peaks of ZnO and MgO, r²SCAN's with a whole hole were 1.0 eV off on average, or 30% of the peaks' spacing, which misses our bar of 15%. That matched different peaks of MgO, so after seeing the spectra we set the scale here on ZnO alone. On it the miss is 0.5 eV (15%) with a whole hole in either functional, which is no fresh test. Half a hole does as well on the oxides, but gives no separate first peak in the hydroxide. The heights weren't checked, and we found no measured spectrum of a film like these or of a defect.", "series": "O K edges: perfect cells of amorphous In–Ga–Zn oxide (In:Ga:Zn = 4:2:3)", "cell": {"name": "cell 2", "atoms": "In32 Ga16 Zn24 O96", "side_Å": 12.93, "film's_density_g/cm³": 6.04}, "atoms": [{"O": "atom 124", "neighbours_(and_how_many_O_each_metal_has)": "Ga at 1.93 Å (5 O), Zn at 2.02 Å (5 O), In at 2.24 Å (6 O), In at 2.26 Å (6 O)", "initial-state_shift_in_r²SCAN_eV": -0.28, "cross-section_in_Mb_at_every_0.5_eV_from_528_eV": {"r²SCAN, whole hole": "0.00 0.00 0.00 0.00 0.00 0.02 0.05 0.14 0.32 0.63 0.90 0.99 0.93 0.83 0.72 0.60 0.55 0.56 0.57 0.60 0.61 0.67 0.75 0.80 0.87 0.87 0.78 0.65 0.51 0.43 0.38 0.34 0.33 0.32 0.31 0.31 0.31 0.31 0.31 0.33 0.36"}, "peaks_in_eV_(and_Mb)": {"r²SCAN, whole hole": "533.5 (0.99), 540.2 (0.88)", "r²SCAN, half a hole": "533.9 (0.96), 540.4 (1.12)", "LAK, whole hole": "533.5 (0.94), 540.3 (0.84)"}, "edge_eV": {"r²SCAN, whole hole": 531.84, "r²SCAN, half a hole": 531.66, "LAK, whole hole": 531.79}, "mean_energy_eV": {"r²SCAN, whole hole": 538.6, "r²SCAN, half a hole": 538.84, "LAK, whole hole": 538.61}}, {"O": "atom 133", "neighbours_(and_how_many_O_each_metal_has)": "Zn at 1.95 Å (4 O), Ga at 1.99 Å (5 O), In at 2.10 Å (5 O)", "initial-state_shift_in_r²SCAN_eV": 0.22, "cross-section_in_Mb_at_every_0.5_eV_from_528_eV": {"r²SCAN, whole hole": "0.00 0.00 0.00 0.00 0.02 0.10 0.21 0.32 0.46 0.56 0.62 0.71 0.72 0.76 0.85 0.84 0.86 0.96 0.89 0.68 0.59 0.62 0.65 0.62 0.56 0.46 0.35 0.33 0.36 0.38 0.39 0.40 0.39 0.35 0.33 0.32 0.32 0.37 0.37 0.32 0.30"}, "peaks_in_eV_(and_Mb)": {"r²SCAN, whole hole": "536.6 (0.97), 539.0 (0.65), 543.6 (0.40), 546.7 (0.38)", "r²SCAN, half a hole": "536.6 (1.15), 539.1 (0.85), 543.4 (0.49), 546.4 (0.43)", "LAK, whole hole": "536.5 (0.97), 538.9 (0.60), 543.2 (0.39), 546.7 (0.37)"}, "edge_eV": {"r²SCAN, whole hole": 531.18, "r²SCAN, half a hole": 531.03, "LAK, whole hole": 531.1}, "mean_energy_eV": {"r²SCAN, whole hole": 538.3, "r²SCAN, half a hole": 538.46, "LAK, whole hole": 538.25}}, {"O": "atom 142", "neighbours_(and_how_many_O_each_metal_has)": "Ga at 1.82 Å (4 O), Zn at 1.95 Å (4 O), In at 2.23 Å (5 O)", "initial-state_shift_in_r²SCAN_eV": -0.07, "cross-section_in_Mb_at_every_0.5_eV_from_528_eV": {"r²SCAN, whole hole": "0.00 0.00 0.00 0.00 0.00 0.01 0.05 0.13 0.29 0.54 0.76 0.91 0.98 1.01 1.09 1.05 0.81 0.68 0.57 0.53 0.52 0.48 0.48 0.57 0.63 0.58 0.48 0.42 0.39 0.38 0.41 0.42 0.41 0.41 0.39 0.37 0.35 0.36 0.37 0.36 0.35"}, "peaks_in_eV_(and_Mb)": {"r²SCAN, whole hole": "535.2 (1.11), 540.0 (0.63), 543.4 (0.42)", "r²SCAN, half a hole": "535.3 (1.17), 539.7 (0.77), 543.8 (0.53)", "LAK, whole hole": "535.0 (1.08), 540.0 (0.62), 543.4 (0.41)"}, "edge_eV": {"r²SCAN, whole hole": 531.91, "r²SCAN, half a hole": 531.86, "LAK, whole hole": 531.82}, "mean_energy_eV": {"r²SCAN, whole hole": 538.5, "r²SCAN, half a hole": 538.76, "LAK, whole hole": 538.45}}, {"O": "atom 81", "neighbours_(and_how_many_O_each_metal_has)": "Zn at 1.87 Å (4 O), In at 2.06 Å (5 O), In at 2.08 Å (6 O)", "initial-state_shift_in_r²SCAN_eV": -0.48, "cross-section_in_Mb_at_every_0.5_eV_from_528_eV": {"r²SCAN, whole hole": "0.00 0.00 0.00 0.00 0.02 0.07 0.17 0.35 0.51 0.68 0.75 0.73 0.72 0.61 0.51 0.53 0.63 0.73 0.78 0.81 0.79 0.77 0.70 0.59 0.49 0.46 0.46 0.45 0.43 0.41 0.39 0.37 0.41 0.47 0.44 0.37 0.35 0.34 0.31 0.29 0.29"}, "peaks_in_eV_(and_Mb)": {"r²SCAN, whole hole": "532.9 (0.75), 537.5 (0.81), 544.6 (0.48)", "r²SCAN, half a hole": "533.4 (0.84), 537.0 (0.88), 538.5 (0.94), 544.3 (0.56)", "LAK, whole hole": "533.6 (0.76), 537.4 (0.78), 544.5 (0.47)"}, "edge_eV": {"r²SCAN, whole hole": 531.23, "r²SCAN, half a hole": 531.06, "LAK, whole hole": 531.18}, "mean_energy_eV": {"r²SCAN, whole hole": 538.52, "r²SCAN, half a hole": 538.69, "LAK, whole hole": 538.46}}, {"O": "atom 90", "neighbours_(and_how_many_O_each_metal_has)": "Ga at 1.83 Å (4 O), Zn at 1.88 Å (4 O), In at 2.02 Å (5 O)", "initial-state_shift_in_r²SCAN_eV": 0.03, "cross-section_in_Mb_at_every_0.5_eV_from_528_eV": {"r²SCAN, whole hole": "0.00 0.00 0.00 0.00 0.00 0.01 0.05 0.13 0.25 0.38 0.51 0.62 0.64 0.64 0.68 0.84 1.09 1.12 1.02 0.92 0.85 0.84 0.77 0.63 0.50 0.41 0.37 0.35 0.31 0.29 0.31 0.34 0.38 0.42 0.47 0.44 0.38 0.38 0.40 0.40 0.40"}, "peaks_in_eV_(and_Mb)": {"r²SCAN, whole hole": "536.3 (1.14), 545.0 (0.47)", "r²SCAN, half a hole": "533.5 (0.59), 536.9 (1.20), 538.7 (1.09), 544.8 (0.54)", "LAK, whole hole": "536.1 (1.12), 545.0 (0.45)"}, "edge_eV": {"r²SCAN, whole hole": 532.0, "r²SCAN, half a hole": 531.96, "LAK, whole hole": 531.98}, "mean_energy_eV": {"r²SCAN, whole hole": 538.84, "r²SCAN, half a hole": 539.18, "LAK, whole hole": 538.78}}, {"O": "atom 87", "neighbours_(and_how_many_O_each_metal_has)": "Ga at 1.83 Å (4 O), In at 2.11 Å (5 O), In at 2.14 Å (5 O)", "initial-state_shift_in_r²SCAN_eV": -0.37, "cross-section_in_Mb_at_every_0.5_eV_from_528_eV": {"r²SCAN, whole hole": "0.00 0.00 0.00 0.00 0.00 0.02 0.06 0.18 0.42 0.63 0.70 0.69 0.80 0.88 0.87 0.80 0.72 0.69 0.71 0.79 0.83 0.85 0.82 0.69 0.60 0.56 0.53 0.48 0.40 0.34 0.31 0.30 0.28 0.25 0.24 0.22 0.20 0.21 0.21 0.23 0.27"}, "peaks_in_eV_(and_Mb)": {"r²SCAN, whole hole": "534.5 (0.88), 538.6 (0.85)", "r²SCAN, half a hole": "532.7 (0.64), 534.9 (1.00), 538.6 (1.13)", "LAK, whole hole": "534.5 (0.86), 538.5 (0.82)"}, "edge_eV": {"r²SCAN, whole hole": 531.67, "r²SCAN, half a hole": 531.59, "LAK, whole hole": 531.63}, "mean_energy_eV": {"r²SCAN, whole hole": 538.07, "r²SCAN, half a hole": 538.41, "LAK, whole hole": 538.03}}, {"O": "atom 149", "neighbours_(and_how_many_O_each_metal_has)": "In at 2.16 Å (5 O), In at 2.17 Å (6 O), In at 2.20 Å (6 O), In at 2.26 Å (6 O)", "initial-state_shift_in_r²SCAN_eV": -0.44, "cross-section_in_Mb_at_every_0.5_eV_from_528_eV": {"r²SCAN, whole hole": "0.00 0.00 0.00 0.00 0.01 0.04 0.10 0.24 0.40 0.64 0.89 0.97 0.86 0.74 0.67 0.60 0.52 0.52 0.64 0.70 0.72 0.80 0.80 0.77 0.73 0.69 0.64 0.56 0.49 0.41 0.35 0.34 0.35 0.35 0.33 0.31 0.32 0.30 0.26 0.24 0.23"}, "peaks_in_eV_(and_Mb)": {"r²SCAN, whole hole": "533.4 (0.97), 538.7 (0.81)", "r²SCAN, half a hole": "533.4 (0.99), 538.5 (0.93)", "LAK, whole hole": "533.5 (0.93), 538.7 (0.78)"}, "edge_eV": {"r²SCAN, whole hole": 531.54, "r²SCAN, half a hole": 531.39, "LAK, whole hole": 531.52}, "mean_energy_eV": {"r²SCAN, whole hole": 538.38, "r²SCAN, half a hole": 538.57, "LAK, whole hole": 538.38}}, {"O": "atom 113", "neighbours_(and_how_many_O_each_metal_has)": "In at 2.05 Å (5 O), In at 2.10 Å (5 O), In at 2.11 Å (6 O)", "initial-state_shift_in_r²SCAN_eV": -0.28, "cross-section_in_Mb_at_every_0.5_eV_from_528_eV": {"r²SCAN, whole hole": "0.00 0.00 0.00 0.00 0.01 0.03 0.11 0.26 0.54 0.91 1.04 0.89 0.75 0.68 0.65 0.65 0.64 0.67 0.71 0.65 0.57 0.54 0.53 0.51 0.50 0.46 0.45 0.46 0.47 0.42 0.36 0.36 0.36 0.34 0.32 0.30 0.29 0.31 0.37 0.42 0.44"}, "peaks_in_eV_(and_Mb)": {"r²SCAN, whole hole": "532.9 (1.05), 536.9 (0.71)", "r²SCAN, half a hole": "533.4 (1.00), 536.8 (0.88), 541.4 (0.61)", "LAK, whole hole": "532.8 (1.01), 536.9 (0.68)"}, "edge_eV": {"r²SCAN, whole hole": 531.47, "r²SCAN, half a hole": 531.4, "LAK, whole hole": 531.43}, "mean_energy_eV": {"r²SCAN, whole hole": 538.29, "r²SCAN, half a hole": 538.4, "LAK, whole hole": 538.28}}], "mean_spectrum_of_those_atoms": {"cross-section_in_Mb_at_every_0.5_eV_from_528_eV": {"r²SCAN, whole hole": "0.00 0.00 0.00 0.00 0.01 0.04 0.10 0.22 0.40 0.62 0.77 0.81 0.80 0.77 0.76 0.74 0.73 0.74 0.74 0.71 0.69 0.70 0.69 0.65 0.61 0.56 0.51 0.46 0.42 0.38 0.36 0.36 0.36 0.37 0.35 0.33 0.32 0.32 0.32 0.32 0.33", "r²SCAN, half a hole": "0.00 0.00 0.00 0.01 0.03 0.07 0.15 0.26 0.42 0.60 0.73 0.79 0.79 0.80 0.82 0.80 0.82 0.87 0.88 0.83 0.82 0.87 0.87 0.84 0.79 0.73 0.67 0.60 0.53 0.48 0.45 0.45 0.44 0.43 0.40 0.39 0.38 0.37 0.36 0.37 0.37", "LAK, whole hole": "0.00 0.00 0.00 0.00 0.01 0.05 0.11 0.23 0.41 0.62 0.76 0.80 0.79 0.76 0.75 0.72 0.71 0.72 0.71 0.68 0.66 0.67 0.66 0.62 0.59 0.54 0.49 0.45 0.41 0.38 0.36 0.35 0.36 0.36 0.34 0.32 0.31 0.32 0.32 0.32 0.33"}, "peaks_in_eV_(and_Mb)": {"r²SCAN, whole hole": "533.6 (0.81)", "r²SCAN, half a hole": "536.8 (0.88), 538.7 (0.88)", "LAK, whole hole": "533.7 (0.80)"}, "edge_eV": {"r²SCAN, whole hole": 531.61, "r²SCAN, half a hole": 531.47, "LAK, whole hole": 531.57}, "mean_energy_eV": {"r²SCAN, whole hole": 538.44, "r²SCAN, half a hole": 538.67, "LAK, whole hole": 538.41}}, "run_times": ["r²SCAN ground state, with core levels and field gradients, in VASP (168 atoms): 508 s on 16 vCPUs (Intel Xeon).", "r²SCAN single point with a core hole, and its absorption at that density, in VASP, 8 runs (168 atoms): 1,386 to 2,739 s each on 16 vCPUs (AMD EPYC, Intel Xeon).", "r²SCAN single point with half a core hole, and its absorption at that density, in VASP, 8 runs (168 atoms): 1,478 to 2,587 s each on 16 vCPUs (AMD EPYC, Intel Xeon).", "LAK single point with a core hole, and its absorption at that density, in VASP, 8 runs (168 atoms): 2,072 to 5,208 s each on 16 vCPUs (AMD EPYC, Intel Xeon).", "LAK ground state, with core levels and field gradients, in VASP (168 atoms): 656 s on 16 vCPUs (Intel Xeon)."]}